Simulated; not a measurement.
{"formula": "IrF6", "space_group": "Pnma", "property": "orbital make-up of the electronic states", "method": {"name": "r²SCAN+rVV10, with Löwdin's projections of the states", "program": "our DFT code", "known_error": "In our tests on 61 crystals, our DFT code and VASP agreed within 0.05 eV on a centre and 1 point on a share nine times in ten, but another choice of orbitals often changes a share by 10 to 60% of itself, and typically moves a centre by 0.1 eV, or by 0.3 for an early metal's d and 0.7 for a metal's p."}, "notes": ["Our DFT code projects the states on free atoms' orbitals, made orthogonal by Löwdin's method, and our own script averages over energy, so counts and shares are approximate.", "A shell's centre is the mean energy of the middle 80% of its filled states, over all its element's atoms, and its marks are the means around their 10% and 90% points. Its count includes its share of the bonds, so a formally empty shell has one too.", "What a shell has below the lowest energy that is counted, as in the 2s bands of N, O and F, is left out, so its count can be short.", "Energies are from the valence-band top, and states are counted down to −12 eV. A shell may have gaps between its marks, so its centre is a mean and needn't be a level. Weight in a distant band can pull a mark far out, and the centre too.", "The shares of the highest filled and the lowest empty state are means over any states that are degenerate with them. Those within 0.3 eV can differ, since a flatter band nearby can outweigh that state.", "The rest of the states lies in shells that aren't named, such as most elements' outer s, or in no orbital, as between the atoms. Most metals' empty p shells aren't projected on, so their neighbours' counts and shares take in part of that weight.", "These states are calculated without spin–orbit coupling, which would split Ir 5d.", "The remaining notes are on the crystal's structure and ground state.", "Without a U, the gap in r²SCAN+rVV10 of a compound with moments on an open d shell can be several times too narrow.", "With spin–orbit coupling a gap in r²SCAN+rVV10 is usually too narrow, so it needn't be nearer the real one than the gap without.", "The magnetic orders were compared without spin–orbit coupling, which is strong on Ir, and can change which is lowest.", "r²SCAN+rVV10 can choose the wrong magnetic order, or give one to a crystal that really has none."], "caution": "The crystal's structure or ground state is in some doubt; see the notes after the results.", "values": {"filled_shells": {"Ir 5d": {"electrons_per_atom": 5.7, "centre_eV": -5.12, "lower_mark_eV": -6.9, "upper_mark_eV": -0.1}, "F 2p": {"electrons_per_atom": 5.4, "centre_eV": -3.05, "lower_mark_eV": -6.1, "upper_mark_eV": -1.3}}, "shares_within_0.3_eV_of_the_valence_band_top_percent": {"F 2p": 59, "Ir 5d": 40, "the rest": 1}, "shares_within_0.3_eV_of_the_conduction_band_bottom_percent": {"Ir 5d": 54, "F 2p": 45, "the rest": 1}, "shares_of_the_highest_filled_state_percent": {"F 2p": 60, "Ir 5d": 39, "the rest": 1}, "shares_of_the_lowest_empty_state_percent": {"Ir 5d": 56, "F 2p": 43, "the rest": 1}}, "structure": {"cell": {"a": 9.14, "b": 8.365, "c": 4.84}, "sites": [["Ir", "4c", 0.1268, 0.25, 0.0877], ["F", "4c", 0.0077, 0.25, 0.7799], ["F", "4c", 0.2453, 0.25, 0.3967], ["F", "8d", 0.0115, 0.0941, 0.247], ["F", "8d", 0.2423, 0.0942, 0.9293]], "relaxed_in": "r²SCAN+rVV10", "starting_structure": "a measured one from the Crystallography Open Database"}, "ground_state": {"method": "r²SCAN+rVV10", "program": "our DFT code", "energy_above_hull_meV_per_atom": 0, "magnetic_order": "antiferromagnetic"}, "notes_on_the_results": {"notes": ["The remaining notes are on the crystal's structure and ground state.", "Its volume ends 7% smaller than in the measured structure from which it began. The calculation leaves out thermal and zero-point expansion.", "The ground state's band edges weren't searched for again with spin–orbit coupling, so its gap with that may be too wide."]}, "run_times": {"this_property": ["Our DFT code, r²SCAN+rVV10 single point with density of states (56 atoms, 3×3×3 k-mesh, 294-point k-mesh for the density of states, spin-polarised): 8.8 min on 16 vCPUs (AMD EPYC)."]}}